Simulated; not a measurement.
{"formula": "SrY2Si3O10", "space_group": "P-1", "property": "point defect", "of": {"defect": "V on Y's site", "site": ["Y", "2i", 0.3406, 0.237, 0.6903]}, "method": {"name": "HSE06 supercell at one k-point, with the atoms held where r²SCAN left them after a search in PBEsol, and corrected for its size", "program": "VASP 6.6.1, with our DFT code for the band gap and the permittivities, and pydefect 0.10.1 for the correction", "known_error": "Twelve levels of V to Ni in five semiconductors, none an oxide or halide, lay 0.2 eV too near the valence band on average and up to 0.75."}, "notes": ["VASP then ran HSE06 on five of the defect's structures and on the perfect cell, with the atoms held. Those are the states that were stable in r²SCAN or might become so, with any other spin that lay lowest in PBEsol but that neither of the two could hold, and the hybrid hasn't tested any other charge. The valence-band top is the perfect cell's highest level, moved by r²SCAN's step from its k-point to the true top, and the gap of 6.8 eV is HSE06's by our DFT code.", "Where V has a partly filled d or f shell, its levels are less sure, since its structures and spins come from semilocal functionals, and a hybrid too can misplace such a shell.", "Only the nearest neighbours are listed, so longer bonds may be left out.", "The remaining notes are on the crystal's structure and ground state.", "The gap in r²SCAN is typically 20 to 30% too narrow, by our tests."], "caution": "Some of these results are doubtful; see the notes after them.", "structure": {"cell": {"a": 6.763, "b": 6.901, "c": 9.281, "alpha": 72.31, "beta": 86.39, "gamma": 88.05}, "sites": [["Sr", "2i", 0.0977, 0.4057, 0.3179], ["Y", "2i", 0.3406, 0.237, 0.6903], ["Y", "2i", 0.3609, 0.7458, 0.9927], ["Si", "2i", 0.1651, 0.8583, 0.3319], ["Si", "2i", 0.1726, 0.2272, 0.0412], ["Si", "2i", 0.3791, 0.755, 0.6273], ["O", "2i", 0.0303, 0.2781, 0.618], ["O", "2i", 0.0329, 0.7088, 0.0371], ["O", "2i", 0.1153, 0.0855, 0.2195], ["O", "2i", 0.2397, 0.8859, 0.4883], ["O", "2i", 0.2698, 0.5445, 0.7169], ["O", "2i", 0.3184, 0.3994, 0.0656], ["O", "2i", 0.3226, 0.1029, 0.9546], ["O", "2i", 0.3308, 0.7427, 0.2506], ["O", "2i", 0.3862, 0.8945, 0.7404], ["O", "2i", 0.4116, 0.2929, 0.4482]], "relaxed_in": "r²SCAN", "starting_structure": "a measured one from the Crystallography Open Database"}, "values": {"host_band_gap_eV": 6.82, "stable_charges": [2, 1, 0, -1], "transition_levels": [{"charges": "+2/+1", "above_valence_band_eV": 0.7, "below_conduction_band_eV": 6.12}, {"charges": "+1/0", "above_valence_band_eV": 2.05, "below_conduction_band_eV": 4.77}, {"charges": "0/-1", "above_valence_band_eV": 4.34, "below_conduction_band_eV": 2.47}]}, "ground_state": {"method": "r²SCAN", "program": "our DFT code", "energy_above_hull_meV_per_atom": 0, "magnetic_order": "none"}, "notes_on_the_results": {"notes": ["Charges from +2 to −2 were calculated, in a supercell of 64 atoms whose images lie 9.5 Å apart. There, at one mean-value k-point, away from Γ, VASP relaxed 28 defect structures with PBEsol, and then, with r²SCAN, the best at each charge that the defect held. A relaxation stops, often at its first step in the second functional, once it is predicted to gain under 4 meV more in the first or 8 meV in the second, and that gain is counted. One that runs out of steps may have up to 50 meV left. The size correction (after Kumagai and Oba) uses a static permittivity of 8.7 to 11.2 by axis. Of two sites it is on the one that is lowest at a charge of +2, by 1.74 eV in PBEsol. Its other charges were started only there, and on another site its levels may differ.", "As the Fermi level rises through the gap, the defect's charge goes from +2 to +1, then 0, then −1. (+2/+1) lies 0.70 eV above the valence-band top and 6.12 eV below the conduction-band bottom. (+1/0) lies 2.05 eV above the valence-band top and 4.77 eV below the conduction-band bottom. (0/−1) lies 4.34 eV above the valence-band top and 2.47 eV below the conduction-band bottom.", "Counting from the valence-band top, the study from r²SCAN's energies, in the same gap, has (+2/+1) at 1.40 eV; (+1/0) at 2.51 eV; (0/−1) at 4.49 eV.", "At a charge of +2, it has 6 O at 1.81 to 2.08 Å, where Y had 6 O at 2.19 to 2.34 Å. At a charge of +1, with one unpaired electron and 92% of the atoms' spin on one V, it has 6 O at 1.86 to 2.12 Å, where Y had 6 O at 2.19 to 2.34 Å. At a charge of 0, with two unpaired electrons and 98% of the atoms' spin on one V, it has 6 O at 1.95 to 2.18 Å, where Y had 6 O at 2.19 to 2.34 Å. At a charge of −1, with three unpaired electrons and 99% of the atoms' spin on one V, it has 6 O at 2.13 to 2.25 Å, where Y had 6 O at 2.19 to 2.34 Å.", "HSE06 often makes so wide a gap too narrow, by a few tenths of an eV or, in the widest, by over 2 eV, so levels may lie further from one edge or both than is given, and one just inside the true gap may be missed."]}, "run_times": {"this_property": ["Our DFT code, r²SCAN single point (32 atoms, 24 k-points): 6 s on 16 vCPUs (AMD EPYC).", "Our DFT code, HSE06 single point with band energies (32 atoms, 18 k-points, bands at 1 k-point): 2.8 min on 16 vCPUs (AMD EPYC).", "Our DFT code, r²SCAN single point with band energies (32 atoms, 54 k-points, bands at 4 k-points): 13 s on 16 vCPUs (Intel Xeon).", "Our DFT code, r²SCAN DFPT Γ-point phonons, permittivity and Born charges with their ground state (32 atoms, 24 k-points, further k-points of its own for the field's response): 86 s on 16 vCPUs (AMD EPYC).", "pydefect, finite-size charge corrections, 30 runs: 1 to 3 s each on 4 vCPUs, summing to 65 s.", "Its runs, timed or not, include those on the perfect crystal, and the semilocal search for the defect's structures."]}}